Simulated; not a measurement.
{"series": "Responses to fields and strains: Fluorite oxides with 1 La on cation sites, 1 Sc on cation sites and 1 anion vacancy, in a cell of 32 formula units, stress-free", "what_changes": "the host", "about": "These values are gathered from the members' own records, and the series may have further members that aren't given here. A pair of members is compared in the methods that have both. The methods disagree on it if two put it in opposite orders, each by more than any stated margin, and it's otherwise too close to tell if one is within that margin. Signs are counted likewise. A percentage is null where the mean size is within the margin. Agreement between methods doesn't show that they're right.", "quantities": [{"quantity": "the polar phase's mean static permittivity", "methods_and_checks": ["DFT, for one domain at 0 K, from structures that the learned potential PET-MAD proposed. Each functional has its own relaxations. Against measurements, the static permittivity of stress-free cells in r²SCAN+rVV10 had errors of −31 to +145% (8 values) in HfO2 and its alloys and −11 to +27% (6 values) in ZrO2 and its alloys."], "members": [{"member": "Hf0.5Zr0.5O2", "r²SCAN+rVV10": 23.4, "r²SCAN": 24.2, "PBEsol": 24.8, "LDA": 23.3, "HSE06": 23.3}, {"member": "HfO2", "r²SCAN+rVV10": 21.4, "r²SCAN": 22.1, "PBEsol": 22.8, "LDA": 21.6, "HSE06": 21.4}, {"member": "ZrO2", "r²SCAN+rVV10": 25.5, "r²SCAN": 26.4, "PBEsol": 26.9, "LDA": 25.1, "HSE06": 25.4}], "agreement": {"margin": 0.3, "all methods": {"on_each_member's_sign": {"agree": 3, "disagree": 0}, "on_each_pair's_order": {"agree": 3, "disagree": 0}}, "r²SCAN against r²SCAN+rVV10": {"on_each_member's_sign": {"agree": 3, "disagree": 0}, "on_each_pair's_order": {"agree": 3, "disagree": 0}, "mean_difference": 0.8, "mean_absolute_difference_as_percent_of_the_mean_size": 3.4, "mean_absolute_difference_in_changes_between_members_as_percent_of_their_mean_size": 4.9}, "PBEsol against r²SCAN+rVV10": {"on_each_member's_sign": {"agree": 3, "disagree": 0}, "on_each_pair's_order": {"agree": 3, "disagree": 0}, "mean_difference": 1.4, "mean_absolute_difference_as_percent_of_the_mean_size": 6.0, "mean_absolute_difference_in_changes_between_members_as_percent_of_their_mean_size": 0.0}, "LDA against r²SCAN+rVV10": {"on_each_member's_sign": {"agree": 3, "disagree": 0}, "on_each_pair's_order": {"agree": 3, "disagree": 0}, "mean_difference": -0.1, "mean_absolute_difference_as_percent_of_the_mean_size": 1.0, "mean_absolute_difference_in_changes_between_members_as_percent_of_their_mean_size": 14.6}, "HSE06 against r²SCAN+rVV10": {"on_each_member's_sign": {"agree": 3, "disagree": 0}, "on_each_pair's_order": {"agree": 3, "disagree": 0}, "mean_difference": -0.0667, "mean_absolute_difference_as_percent_of_the_mean_size": 0.3, "mean_absolute_difference_in_changes_between_members_as_percent_of_their_mean_size": 2.4}}}, {"quantity": "the polar phase's e33, in C/m²", "methods_and_checks": ["DFT, for one domain at 0 K, from structures that the learned potential PET-MAD proposed. Each functional has its own relaxations. Signs are for an axis along the polarisation, as counted from the fluorite structure. This quantity wasn't checked against measurements in HfO2 or ZrO2."], "members": [{"member": "Hf0.5Zr0.5O2", "r²SCAN+rVV10": -1.52, "r²SCAN": -1.36, "PBEsol": -1.43, "LDA": -1.63, "HSE06": -1.32}, {"member": "HfO2", "r²SCAN+rVV10": -1.43, "r²SCAN": -1.31, "PBEsol": -1.36, "LDA": -1.51, "HSE06": -1.32}, {"member": "ZrO2", "r²SCAN+rVV10": -1.65, "r²SCAN": -1.45, "PBEsol": -1.54, "LDA": -1.79, "HSE06": -1.37}], "agreement": {"margin": 0.015, "all methods": {"on_each_member's_sign": {"agree": 3, "disagree": 0}, "on_each_pair's_order": {"agree": 2, "disagree": 0, "too_close_to_tell": 1}}, "r²SCAN against r²SCAN+rVV10": {"on_each_member's_sign": {"agree": 3, "disagree": 0}, "on_each_pair's_order": {"agree": 3, "disagree": 0}, "mean_difference": 0.16, "mean_absolute_difference_as_percent_of_the_mean_size": 10.4, "mean_absolute_difference_in_changes_between_members_as_percent_of_their_mean_size": 36.4}, "PBEsol against r²SCAN+rVV10": {"on_each_member's_sign": {"agree": 3, "disagree": 0}, "on_each_pair's_order": {"agree": 3, "disagree": 0}, "mean_difference": 0.09, "mean_absolute_difference_as_percent_of_the_mean_size": 5.9, "mean_absolute_difference_in_changes_between_members_as_percent_of_their_mean_size": 18.2}, "LDA against r²SCAN+rVV10": {"on_each_member's_sign": {"agree": 3, "disagree": 0}, "on_each_pair's_order": {"agree": 3, "disagree": 0}, "mean_difference": -0.11, "mean_absolute_difference_as_percent_of_the_mean_size": 7.2, "mean_absolute_difference_in_changes_between_members_as_percent_of_their_mean_size": 27.3}, "HSE06 against r²SCAN+rVV10": {"on_each_member's_sign": {"agree": 3, "disagree": 0}, "on_each_pair's_order": {"agree": 2, "disagree": 0, "too_close_to_tell": 1}, "mean_difference": 0.197, "mean_absolute_difference_as_percent_of_the_mean_size": 12.8, "mean_absolute_difference_in_changes_between_members_as_percent_of_their_mean_size": 77.3}}}, {"quantity": "the polar phase's d33 with its plane clamped, in pm/V", "methods_and_checks": ["DFT, for one domain at 0 K, from structures that the learned potential PET-MAD proposed. Each functional has its own relaxations. Signs are for an axis along the polarisation, as counted from the fluorite structure. This quantity wasn't checked against measurements in HfO2 or ZrO2."], "members": [{"member": "Hf0.5Zr0.5O2", "r²SCAN+rVV10": -4.1, "r²SCAN": -3.62, "PBEsol": -3.98, "LDA": -4.39, "HSE06": -3.4}, {"member": "HfO2", "r²SCAN+rVV10": -3.72, "r²SCAN": -3.37, "PBEsol": -3.68, "LDA": -3.93, "HSE06": -3.36}, {"member": "ZrO2", "r²SCAN+rVV10": -4.6, "r²SCAN": -3.98, "PBEsol": -4.4, "LDA": -4.97, "HSE06": -3.61}], "agreement": {"margin": 0.05, "all methods": {"on_each_member's_sign": {"agree": 3, "disagree": 0}, "on_each_pair's_order": {"agree": 2, "disagree": 0, "too_close_to_tell": 1}}, "r²SCAN against r²SCAN+rVV10": {"on_each_member's_sign": {"agree": 3, "disagree": 0}, "on_each_pair's_order": {"agree": 3, "disagree": 0}, "mean_difference": 0.483, "mean_absolute_difference_as_percent_of_the_mean_size": 11.7, "mean_absolute_difference_in_changes_between_members_as_percent_of_their_mean_size": 30.7}, "PBEsol against r²SCAN+rVV10": {"on_each_member's_sign": {"agree": 3, "disagree": 0}, "on_each_pair's_order": {"agree": 3, "disagree": 0}, "mean_difference": 0.12, "mean_absolute_difference_as_percent_of_the_mean_size": 2.9, "mean_absolute_difference_in_changes_between_members_as_percent_of_their_mean_size": 18.2}, "LDA against r²SCAN+rVV10": {"on_each_member's_sign": {"agree": 3, "disagree": 0}, "on_each_pair's_order": {"agree": 3, "disagree": 0}, "mean_difference": -0.29, "mean_absolute_difference_as_percent_of_the_mean_size": 7.0, "mean_absolute_difference_in_changes_between_members_as_percent_of_their_mean_size": 18.2}, "HSE06 against r²SCAN+rVV10": {"on_each_member's_sign": {"agree": 3, "disagree": 0}, "on_each_pair's_order": {"agree": 2, "disagree": 0, "too_close_to_tell": 1}, "mean_difference": 0.683, "mean_absolute_difference_as_percent_of_the_mean_size": 16.5, "mean_absolute_difference_in_changes_between_members_as_percent_of_their_mean_size": 71.6}}}, {"quantity": "the tetragonal phase's mean static permittivity", "methods_and_checks": ["DFT, for one domain at 0 K, from structures that the learned potential PET-MAD proposed. Each functional has its own relaxations. Against measurements, the static permittivity of stress-free cells in r²SCAN+rVV10 had errors of −31 to +145% (8 values) in HfO2 and its alloys and −11 to +27% (6 values) in ZrO2 and its alloys."], "members": [{"member": "Hf0.5Zr0.5O2", "note": "In every method the tetragonal cell has distorted with the cell's own period, and only 50 to 61% of the Hf and Zr that could have eight bonds keep them. That can halve its permittivity.", "r²SCAN+rVV10": 35.8, "r²SCAN": 35.7, "PBEsol": 34.9, "LDA": 33.3, "HSE06": 31.6}, {"member": "HfO2", "note": "In every method the tetragonal cell has distorted with the cell's own period, and only 30 to 34% of the Hf and Zr that could have eight bonds keep them. That can halve its permittivity.", "r²SCAN+rVV10": 29.8, "r²SCAN": 31.0, "PBEsol": 32.4, "LDA": 28.5, "HSE06": 30.3}, {"member": "ZrO2", "note": "In r²SCAN and HSE06 the tetragonal cell has distorted with the cell's own period, and only 69 to 76% of the Hf and Zr that could have eight bonds keep them. That can halve its permittivity. The other methods are in a less distorted form.", "r²SCAN+rVV10": 46.1, "r²SCAN": 43.1, "PBEsol": 48.9, "LDA": 39.5, "HSE06": 36.7}], "agreement": {"margin": 0.4, "all methods": {"on_each_member's_sign": {"agree": 3, "disagree": 0}, "on_each_pair's_order": {"agree": 3, "disagree": 0}}, "r²SCAN against r²SCAN+rVV10": {"on_each_member's_sign": {"agree": 3, "disagree": 0}, "on_each_pair's_order": {"agree": 3, "disagree": 0}, "mean_difference": -0.633, "mean_absolute_difference_as_percent_of_the_mean_size": 3.8, "mean_absolute_difference_in_changes_between_members_as_percent_of_their_mean_size": 25.8}, "PBEsol against r²SCAN+rVV10": {"on_each_member's_sign": {"agree": 3, "disagree": 0}, "on_each_pair's_order": {"agree": 3, "disagree": 0}, "mean_difference": 1.5, "mean_absolute_difference_as_percent_of_the_mean_size": 5.6, "mean_absolute_difference_in_changes_between_members_as_percent_of_their_mean_size": 22.7}, "LDA against r²SCAN+rVV10": {"on_each_member's_sign": {"agree": 3, "disagree": 0}, "on_each_pair's_order": {"agree": 3, "disagree": 0}, "mean_difference": -3.47, "mean_absolute_difference_as_percent_of_the_mean_size": 9.3, "mean_absolute_difference_in_changes_between_members_as_percent_of_their_mean_size": 32.5}, "HSE06 against r²SCAN+rVV10": {"on_each_member's_sign": {"agree": 3, "disagree": 0}, "on_each_pair's_order": {"agree": 3, "disagree": 0}, "mean_difference": -4.37, "mean_absolute_difference_as_percent_of_the_mean_size": 12.6, "mean_absolute_difference_in_changes_between_members_as_percent_of_their_mean_size": 60.7}}}, {"quantity": "the monoclinic phase's mean static permittivity", "methods_and_checks": ["DFT, for one domain at 0 K, from structures that the learned potential PET-MAD proposed. Each functional has its own relaxations. Against measurements, the static permittivity of stress-free cells in r²SCAN+rVV10 had errors of −31 to +145% (8 values) in HfO2 and its alloys and −11 to +27% (6 values) in ZrO2 and its alloys."], "members": [{"member": "Hf0.5Zr0.5O2", "r²SCAN+rVV10": 18.9, "r²SCAN": 19.3, "PBEsol": 19.8, "LDA": 18.8, "HSE06": 18.6}, {"member": "HfO2", "r²SCAN+rVV10": 17.7, "r²SCAN": 18.1, "PBEsol": 18.7, "LDA": 17.8, "HSE06": 17.5}, {"member": "ZrO2", "r²SCAN+rVV10": 20.1, "r²SCAN": 20.5, "PBEsol": 21.0, "LDA": 19.8, "HSE06": 19.7}], "agreement": {"margin": 0.2, "all methods": {"on_each_member's_sign": {"agree": 3, "disagree": 0}, "on_each_pair's_order": {"agree": 3, "disagree": 0}}, "r²SCAN against r²SCAN+rVV10": {"on_each_member's_sign": {"agree": 3, "disagree": 0}, "on_each_pair's_order": {"agree": 3, "disagree": 0}, "mean_difference": 0.4, "mean_absolute_difference_as_percent_of_the_mean_size": 2.1, "mean_absolute_difference_in_changes_between_members_as_percent_of_their_mean_size": 0.0}, "PBEsol against r²SCAN+rVV10": {"on_each_member's_sign": {"agree": 3, "disagree": 0}, "on_each_pair's_order": {"agree": 3, "disagree": 0}, "mean_difference": 0.933, "mean_absolute_difference_as_percent_of_the_mean_size": 4.9, "mean_absolute_difference_in_changes_between_members_as_percent_of_their_mean_size": 4.2}, "LDA against r²SCAN+rVV10": {"on_each_member's_sign": {"agree": 3, "disagree": 0}, "on_each_pair's_order": {"agree": 3, "disagree": 0}, "mean_difference": -0.1, "mean_absolute_difference_as_percent_of_the_mean_size": 0.9, "mean_absolute_difference_in_changes_between_members_as_percent_of_their_mean_size": 16.7}, "HSE06 against r²SCAN+rVV10": {"on_each_member's_sign": {"agree": 3, "disagree": 0}, "on_each_pair's_order": {"agree": 3, "disagree": 0}, "mean_difference": -0.3, "mean_absolute_difference_as_percent_of_the_mean_size": 1.6, "mean_absolute_difference_in_changes_between_members_as_percent_of_their_mean_size": 8.3}}}]}